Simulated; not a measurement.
{"material": "amorphous SiO₂/largely crystalline HfO₂ with an oxide layer of 50% Hg and 50% Ta", "family": "dipole layers between amorphous silica and largely crystalline hafnia", "design": {"dopant": "Hg", "codopant": "Ta", "share": 50}, "added_cations_1e14_per_cm2": {"Hg": 3.63, "Ta": 3.63}, "method": "Learned potentials made this structure. NEP89 quenched the two films, and PET-MAD relaxed them, and then, with every mass set to 25 u, melted the middle of the stack at 5000 K, held it at 3200 K for 4.5 ps, cooled it to 1400 K in 9 ps and then to 100 K, and relaxed it. r²SCAN at 500 eV (PAW, Γ point, dipole correction) then relaxed it for up to 12 steps, towards 0.12 eV/Å. Atoms tagged 0 stayed where the potentials put them, and those tagged 2 moved as one body. The undoped stacks' and crystalline oxides' values were calculated beforehand in the DFT code, with the same PAW files. A threshold shift is the vacuum step of a blank, which is the same stack with a layer of HfO₂, less this stack's.", "check_against_measurements": "This method missed its check: for six elements, differences between mean shifts were 0.32 V off, where 0.25 was allowed and predicting no change gives 0.44. That supports a large change's direction, and not its size. The other quantities are unchecked. No measured shift was compared for Hg.", "limits": "There is no silicon channel, gate metal or fixed charge, and the layer was put at the interface by hand. The potentials have no explicit long-range electrostatics. PET-MAD's energies favour large dipoles more than r²SCAN's do, so it probably exaggerates differences between layers. The slab's free faces can set its gap. The melt's height is fixed by an assumed volume for each oxide, which the added thickness mostly repeats.", "note": "This is one small glass. Its step scatters from glass to glass by 0.6 to 1.2 V, depending on the layer, so only the mean of many is a prediction. A state's shares are as the DFT code divides it among the atoms, and another division would give other shares.", "zero_of_the_shifts": "The blank only adds HfO₂ to HfO₂, which should shift nothing, yet its vacuum step lies 0.26 ± 0.05 V from that of the stack with no layer, for an unknown cause. So the zero of these shifts is unsure by about that much, and those from the blank were mostly more negative than the measured ones.", "r2SCAN": {"vacuum_step_hafnia_less_silica_eV": -1.076, "slab_gap_eV": 1.418, "highest_filled_state_shares": {"O": 0.94, "Si": 0.0, "Hf": 0.03, "Hg": 0.01, "Ta": 0.02}, "lowest_empty_state_shares": {"O": 0.52, "Si": 0.01, "Hf": 0.04, "Hg": 0.38, "Ta": 0.05}, "threshold_shift_V": 0.342, "largest_force_left_eV_per_angstrom": 18.163, "dopants": {"Hg": {"effective_coordination_number": 4.15, "oxygen_bond_angstrom": 2.353, "share_of_its_oxygens_on_Si": 0.78, "share_of_its_oxygens_on_Hf": 0.22}, "Ta": {"effective_coordination_number": 5.4, "oxygen_bond_angstrom": 1.957, "share_of_its_oxygens_on_Si": 0.14, "share_of_its_oxygens_on_Hf": 0.77}}, "Si_O_Si_bridges": 44, "oxygens_on_one_Si": 8, "O_O_bonds": 1}, "structure_from_the_learned_potentials": {"cell_angstrom": [10.5, 10.5, 30.0], "elements": "O O Si O O O O O O O Si O O O Si Si O O Si Si O O Si Si O O Si O Si Si O Si Si Si Si Si O Si Si O Si O Si O O O O O Si O O O O O O Si O O O O O O O Si O O Si O O O O O O Hf Hf Hf O O O Hf O O O O O Hf O O O Hf Hf Hf O O O Hf O O O O O Hf O O O O O O O Hf O O O O Hf O Hf O O Hf Hf O O O Hf O O O O O Hf O Hf Hf Hf Hf O Hf O O O Hf O Hf O Hg O O O Hg Ta Ta O Hg O O Ta O O O Ta O O O O Hg", "tags": "1010001011010010111101101000001110001111111110101111000010000010000101112211222121112211111212222121121221212212111112122111222222211112111222211111111111111111111111", "positions_angstrom": [[8.602, 8.94, 10.29], [10.096, 2.97, 6.386], [2.373, 0.495, 11.493], [10.276, 7.886, 8.509], [8.275, 9.634, 7.866], [0.673, 5.413, 7.628], [7.303, 3.504, 11.043], [6.567, 9.819, 5.721], [0.94, 6.365, 10.093], [0.183, 3.404, 11.34], [7.968, 6.648, 6.735], [6.528, 6.164, 13.871], [10.433, 0.871, 7.93], [6.603, 4.826, 8.727], [6.394, 6.87, 12.42], [10.237, 1.318, 6.376], [2.427, 4.444, 16.26], [8.986, 4.294, 13.028], [7.969, 0.371, 13.79], [1.072, 6.91, 11.617], [8.426, 7.992, 5.879], [1.37, 2.074, 9.244], [7.732, 3.292, 12.622], [3.906, 7.888, 8.285], [2.556, 7.5, 11.833], [9.047, 0.356, 5.751], [1.273, 0.52, 8.761], [5.052, 3.951, 6.905], [8.095, 9.594, 6.253], [8.754, 8.41, 8.818], [4.708, 4.137, 10.694], [3.852, 8.398, 11.419], [3.508, 3.155, 10.182], [2.573, 0.771, 6.222], [4.541, 2.48, 7.356], [5.128, 10.182, 6.386], [3.597, 9.955, 11.696], [0.112, 4.181, 12.796], [8.968, 8.66, 11.833], [7.862, 7.605, 12.355], [6.254, 4.557, 10.342], [5.146, 7.888, 12.252], [1.133, 3.625, 15.733], [3.11, 1.946, 11.195], [10.319, 4.443, 16.262], [2.347, 10.496, 7.657], [8.184, 1.821, 13.062], [4.578, 6.407, 8.136], [0.654, 3.41, 9.793], [0.742, 5.672, 12.604], [6.425, 5.964, 11.094], [6.422, 3.633, 13.507], [7.896, 7.128, 8.304], [5.435, 1.147, 7.068], [3.135, 2.264, 6.56], [9.962, 4.317, 7.348], [8.739, 9.973, 12.66], [4.354, 2.448, 8.963], [2.32, 7.533, 8.046], [6.473, 6.124, 6.378], [8.878, 5.3, 6.625], [1.109, 0.936, 5.541], [4.133, 8.314, 9.815], [0.96, 6.769, 8.521], [9.624, 3.639, 8.795], [4.681, 8.892, 7.271], [5.628, 5.337, 7.528], [2.2, 4.134, 9.863], [3.78, 10.468, 5.462], [10.457, 8.052, 11.934], [0.879, 3.543, 14.072], [1.554, 10.294, 10.163], [5.771, 5.716, 22.527], [7.026, 2.214, 24.109], [0.505, 5.78, 20.341], [5.248, 2.301, 20.148], [8.494, 5.718, 22.714], [5.772, 2.214, 22.527], [5.734, 0.465, 24.484], [5.964, 7.01, 17.243], [5.732, 7.47, 24.483], [0.884, 10.06, 16.6], [7.325, 5.952, 18.718], [9.851, 6.062, 18.692], [0.479, 3.966, 24.475], [9.61, 7.466, 23.002], [7.564, 9.319, 19.697], [4.773, 5.597, 18.739], [4.907, 3.128, 15.842], [2.305, 0.883, 17.684], [8.703, 2.392, 20.394], [7.028, 9.212, 24.109], [7.053, 1.394, 19.615], [3.246, 2.217, 22.723], [5.774, 9.211, 22.525], [9.609, 3.966, 23.001], [0.48, 0.465, 24.476], [7.003, 7.231, 20.742], [8.496, 9.215, 22.715], [7.103, 3.708, 20.718], [8.804, 3.147, 18.549], [4.358, 7.469, 23.013], [9.675, 7.478, 20.873], [8.176, 7.464, 24.532], [2.921, 3.966, 24.535], [5.118, 8.237, 18.645], [5.733, 3.968, 24.484], [1.618, 7.666, 20.274], [8.173, 3.966, 24.527], [1.771, 9.215, 24.109], [4.531, 4.018, 20.919], [0.479, 7.466, 24.476], [5.82, 3.12, 18.338], [7.569, 3.211, 16.243], [6.088, 5.401, 20.414], [9.96, 8.834, 18.703], [9.393, 9.591, 16.797], [0.522, 5.71, 22.519], [9.882, 4.031, 20.883], [1.772, 5.714, 24.107], [7.028, 5.716, 24.108], [2.159, 5.284, 19.432], [4.75, 0.381, 20.777], [10.069, 7.954, 15.446], [9.609, 0.467, 23.003], [3.244, 9.218, 22.723], [2.92, 0.466, 24.538], [3.245, 5.718, 22.721], [0.519, 2.214, 22.521], [8.175, 0.464, 24.53], [4.36, 0.467, 23.014], [9.684, 0.571, 20.876], [8.82, 4.788, 17.472], [0.472, 9.42, 20.314], [5.74, 9.051, 20.388], [4.36, 3.968, 23.012], [2.993, 7.325, 17.349], [3.995, 4.035, 17.47], [5.588, 8.309, 15.781], [0.521, 9.211, 22.521], [8.492, 2.215, 22.715], [1.773, 2.215, 24.107], [2.918, 7.466, 24.536], [3.254, 6.992, 19.262], [8.799, 0.071, 15.131], [1.314, 0.059, 14.6], [5.01, 5.529, 16.205], [1.288, 0.613, 12.638], [1.346, 2.139, 16.344], [6.313, 0.509, 10.333], [8.367, 7.643, 19.33], [6.227, 4.305, 15.28], [3.403, 2.405, 18.594], [1.3, 7.32, 16.343], [6.269, 0.643, 16.709], [1.767, 10.472, 19.365], [7.277, 1.81, 17.639], [7.902, 8.077, 17.396], [3.613, 9.976, 14.364], [3.813, 0.027, 16.905], [5.042, 10.05, 15.438], [7.468, 5.654, 16.204], [6.408, 0.055, 14.054], [4.444, 7.444, 20.934], [8.828, 0.741, 17.745], [8.478, 6.968, 14.632]]}, "structure_after_r2SCAN": {"cell_angstrom": [10.5, 10.5, 30.0], "elements": "O O Si O O O O O O O Si O O O Si Si O O Si Si O O Si Si O O Si O Si Si O Si Si Si Si Si O Si Si O Si O Si O O O O O Si O O O O O O Si O O O O O O O Si O O Si O O O O O O Hf Hf Hf O O O Hf O O O O O Hf O O O Hf Hf Hf O O O Hf O O O O O Hf O O O O O O O Hf O O O O Hf O Hf O O Hf Hf O O O Hf O O O O O Hf O Hf Hf Hf Hf O Hf O O O Hf O Hf O Hg O O O Hg Ta Ta O Hg O O Ta O O O Ta O O O O Hg", "tags": "1010001011010010111101101000001110001111111110101111000010000010000101112211222121112211111212222121121221212212111112122111222222211112111222211111111111111111111111", "positions_angstrom": [[8.378, 8.725, 10.31], [10.096, 2.97, 6.386], [2.302, 0.656, 11.397], [10.276, 7.886, 8.509], [8.275, 9.634, 7.866], [0.673, 5.413, 7.628], [7.332, 3.834, 11.034], [6.567, 9.819, 5.721], [0.949, 6.366, 10.099], [0.269, 3.604, 11.35], [7.968, 6.648, 6.735], [5.62, 5.958, 13.42], [10.433, 0.871, 7.93], [6.603, 4.826, 8.727], [6.154, 6.983, 12.318], [10.237, 1.318, 6.376], [2.465, 5.141, 16.074], [9.082, 4.487, 12.97], [8.118, 0.633, 13.375], [1.03, 6.994, 11.59], [8.426, 7.992, 5.879], [1.16, 1.945, 9.536], [7.881, 3.49, 12.513], [3.906, 7.888, 8.285], [2.464, 7.682, 11.794], [9.047, 0.356, 5.751], [1.273, 0.52, 8.761], [5.052, 3.951, 6.905], [8.095, 9.594, 6.253], [8.754, 8.41, 8.818], [4.685, 4.26, 10.645], [3.746, 8.602, 11.397], [3.531, 3.23, 10.136], [2.573, 0.771, 6.222], [4.541, 2.48, 7.356], [5.128, 10.182, 6.386], [3.422, 10.093, 11.996], [0.19, 4.363, 12.794], [8.741, 8.52, 11.863], [7.645, 7.604, 12.651], [6.212, 4.766, 10.319], [5.088, 8.185, 12.202], [1.136, 4.317, 15.689], [3.157, 2.047, 11.183], [10.351, 5.23, 15.989], [2.347, 10.496, 7.657], [8.416, 1.997, 12.64], [4.578, 6.407, 8.136], [0.618, 3.431, 9.793], [0.884, 5.812, 12.665], [6.315, 6.272, 10.882], [6.725, 3.64, 13.587], [7.896, 7.128, 8.304], [5.435, 1.147, 7.068], [3.135, 2.264, 6.56], [9.962, 4.317, 7.348], [8.759, 9.988, 12.501], [4.354, 2.448, 8.963], [2.32, 7.533, 8.046], [6.473, 6.124, 6.378], [8.878, 5.3, 6.625], [1.109, 0.936, 5.541], [4.029, 8.465, 9.8], [0.96, 6.769, 8.521], [9.624, 3.639, 8.795], [4.681, 8.892, 7.271], [5.628, 5.337, 7.528], [2.185, 4.072, 9.655], [3.78, 10.468, 5.462], [10.267, 7.965, 11.915], [0.915, 3.761, 14.126], [1.72, 10.219, 10.098], [5.96, 6.438, 22.271], [7.215, 2.936, 23.853], [0.695, 6.495, 20.068], [5.521, 2.988, 20.063], [8.683, 6.44, 22.458], [5.96, 2.936, 22.271], [5.923, 1.187, 24.228], [6.029, 7.701, 17.023], [5.921, 8.192, 24.227], [0.931, 10.924, 16.331], [7.401, 6.653, 18.315], [9.896, 6.699, 18.49], [0.668, 4.688, 24.219], [9.799, 8.188, 22.746], [7.786, 10.006, 19.378], [4.915, 6.338, 18.585], [4.824, 3.742, 15.634], [2.252, 1.682, 17.444], [8.959, 3.135, 20.184], [7.217, 9.934, 23.853], [7.286, 2.09, 19.414], [3.435, 2.939, 22.467], [5.963, 9.933, 22.269], [9.797, 4.688, 22.745], [0.669, 1.187, 24.22], [7.23, 7.902, 20.444], [8.685, 9.937, 22.459], [7.312, 4.436, 20.478], [8.87, 3.848, 18.288], [4.547, 8.191, 22.757], [9.868, 8.199, 20.584], [8.364, 8.186, 24.276], [3.109, 4.688, 24.279], [5.359, 9.036, 18.383], [5.921, 4.69, 24.228], [1.801, 8.392, 19.968], [8.362, 4.688, 24.271], [1.96, 9.937, 23.853], [4.707, 4.733, 20.656], [0.667, 8.188, 24.22], [5.903, 3.766, 18.175], [7.569, 3.937, 16.133], [6.244, 6.095, 20.202], [10.15, 9.5, 18.426], [9.488, 10.284, 16.629], [0.711, 6.432, 22.263], [10.115, 4.749, 20.587], [1.961, 6.436, 23.851], [7.216, 6.438, 23.852], [2.333, 6.038, 19.053], [4.977, 1.075, 20.522], [10.685, 8.88, 15.075], [9.798, 1.189, 22.747], [3.432, 9.94, 22.467], [3.108, 1.189, 24.282], [3.433, 6.44, 22.465], [0.708, 2.936, 22.265], [8.364, 1.187, 24.274], [4.549, 1.189, 22.758], [9.87, 1.284, 20.59], [8.782, 5.482, 17.172], [0.598, 10.113, 20.102], [5.992, 9.769, 20.164], [4.549, 4.69, 22.756], [3.509, 8.091, 17.054], [4.053, 4.76, 17.331], [5.87, 9.028, 15.439], [0.71, 9.933, 22.265], [8.681, 2.937, 22.459], [1.962, 2.938, 23.851], [3.107, 8.188, 24.28], [3.464, 7.753, 19.038], [8.671, 0.416, 14.874], [0.888, 0.864, 14.319], [5.215, 6.115, 16.153], [1.01, 0.899, 12.314], [1.168, 3.008, 16.61], [6.405, 0.613, 10.082], [8.554, 8.287, 19.058], [6.14, 4.821, 14.944], [3.515, 2.99, 18.234], [1.88, 8.282, 15.992], [6.349, 1.204, 16.598], [1.851, 11.186, 19.064], [7.388, 2.566, 17.506], [8.118, 8.7, 17.068], [3.486, 11.104, 14.887], [3.681, 0.99, 15.969], [5.617, 10.806, 15.177], [7.605, 6.335, 15.543], [6.486, 0.537, 13.517], [4.655, 8.166, 20.649], [8.932, 1.468, 17.403], [9.29, 7.492, 15.001]]}, "run_times": ["melt and quench of 2 cells with the learned potential PET-MAD, 64 runs (166 atoms): 2,967 to 5,848 s each on 4 vCPUs (AMD EPYC, Intel Xeon).", "r²SCAN relaxation, 120 runs (166 atoms): 178 to 1,209 s each on 16 vCPUs (AMD EPYC, Intel Xeon).", "HSE06 single point, 3 runs (166 atoms): 631 to 930 s each on 16 vCPUs (AMD EPYC, Intel Xeon)."]}